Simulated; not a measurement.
{"formula": "Ag2InBS4", "space_group": "I-4", "property": "point defect", "of": {"defect": "In vacancy"}, "method": {"name": "r²SCAN supercell at one k-point, searched from several starting structures in PBEsol, corrected for its size, and set against HSE06's band edges", "program": "VASP 6.6.1, with our DFT code for the band edges and the permittivity, and pydefect 0.10.1 for the correction"}, "notes": ["Charges from +3 to −3 were calculated, in a supercell of 48 atoms whose images lie 10.3 Å apart. There, at one mean-value k-point, away from Γ, VASP relaxed 43 defect structures with PBEsol, and then, with r²SCAN, the best at each charge that the defect held. A relaxation stops, often at its first step in the second functional, once it is predicted to gain under 4 meV more in the first or 8 meV in the second, and that gain is counted. One that runs out of steps may have up to 50 meV left. The size correction (after Kumagai and Oba) uses a static permittivity of 9.6 to 10.1 by axis.", "The remaining notes are on the crystal's structure and ground state.", "r²SCAN puts Cu's and Ag's filled d levels too high, so such a compound's gap is typically 0.6 to 1.1 eV too narrow, and can close."], "caution": "Some of these results are doubtful; see the notes after them.", "values": {"host_band_gap_eV": 2.15, "stable_charges": [1, 0, -1, -3], "transition_levels": [{"charges": "+1/0", "above_valence_band_eV": null, "below_conduction_band_eV": null}, {"charges": "0/-1", "above_valence_band_eV": null, "below_conduction_band_eV": null}, {"charges": "-1/-3", "above_valence_band_eV": 1.18, "below_conduction_band_eV": 0.97}], "formation_energy_with_fermi_level_at_valence_band_top_eV": {"+2": 1.38, "+1": 1.09, "0": null, "-1": 2.95, "-2": 4.35, "-3": 5.32}, "formation_energy_with_fermi_level_in_mid_gap_eV": 1.88, "growth_for_these_energies": {"favours_the_defect": "most", "chemical_potentials_from_elements_at_0_K_eV": {"In": -1.83}, "in_equilibrium_with": ["the phases into which the crystal would decompose, in its place", "solid AgBS₂ (structure by analogy)", "solid AgInS₂ from the Materials Project", "solid BS₂", "solid Ag₃BS₃ (structure by analogy)"]}, "opposite_growth": {"chemical_potentials_from_elements_at_0_K_eV": {"In": -1.36}, "in_equilibrium_with": ["the phases into which the crystal would decompose, in its place", "elemental Ag", "solid AgBS₂ (structure by analogy)", "solid AgInS₂ from the Materials Project", "solid B₂S₃ from our own calculations"], "adds_to_formation_energy_eV": 0.48}, "unpaired_electrons": {"+1": 0, "0": 1, "-1": 0, "-3": 0}}, "structure": {"cell": {"a": 5.657, "c": 10.108}, "sites": [["Ag", "2a", 0, 0, 0], ["Ag", "2c", 0, 0.5, 0.25], ["In", "2b", 0, 0, 0.5], ["B", "2d", 0, 0.5, 0.75], ["S", "8g", 0.1993, 0.2954, 0.6437]], "relaxed_in": "r²SCAN", "starting_structure": "a calculated one, made by putting other elements into a structure from the Materials Project or the Crystallography Open Database and relaxing it with the learned potential PET-OMat"}, "ground_state": {"method": "r²SCAN", "program": "our DFT code", "energy_above_hull_meV_per_atom": 23, "magnetic_order": "none"}, "notes_on_the_results": {"notes": ["Aligned by the mean electrostatic potential, HSE06's valence-band top lies 0.50 eV below r²SCAN's, and its conduction-band bottom 0.19 eV above r²SCAN's, whose gap is 1.46 eV with the supercell's settings. Unless it is said below, a deep level stays put while those edges move, so its depth changes by that edge's shift.", "The level (−1/−3) takes more than one electron at once (negative U), and there the charge −2 lies 0.21 eV higher.", "At a charge of −3, its 4 nearest S (at first 2.48 Å away) move about 0.2 Å inwards. At a charge of −1, one S atom nearby moves 1.7 Å towards the site, and then has 1 S at 2.10 Å and 2 Ag at 2.48 Å. At a charge of 0, with one unpaired electron and 36% of the atoms' spin on two S, one S atom nearby moves 1.7 Å towards the site, and then has 1 S at 2.09 Å and 2 Ag at 2.50 Å. At a charge of +1, one S atom nearby moves 2.2 Å, into the empty site, and then has 2 S at 2.08 to 2.16 Å.", "These energies put the crystal 23 meV per atom above its competing phases of other formulas, which is within the functional's error, so it is taken as level with them, which narrows the chemical potentials' range or fixes them.", "The following capture's numbers are only for information, and aren't settled, since its level may in truth be shallow. At a charge of −2 the defect can capture an electron from the conduction-band bottom, which frees 1.18 eV. The atoms then move, by 2.2 amu^½ Å in mass-weighted distance, and give 0.16 eV to phonons, so the emission peaks at 1.02 eV. Of that relaxation, 0.11 eV is the correction for the cell's size, mostly for the ions' polarisation beyond it. The motion and its forces are only those within the cell. They relax too little within the cell for the phonons' energy to be told from noise, but by a classical estimate the band is 0.21 eV wide at half its height at 300 K. As it came, that energy is 40 meV, for a Huang–Rhys factor of 4.0, which is only for information. The two states' parabolas cross 1.6 eV up, which is the classical barrier to capture without light. Any error in HSE06's gap passes into these energies. This capture is at the level (−2/−3), 0.97 eV above the valence-band top and 1.18 eV below the conduction-band bottom. That isn't among the levels above, since the state at a charge of −2 misses being stable by 0.21 eV where it comes nearest. In that state, with one unpaired electron and 43% of the atoms' spin on four S and two Ag, its 4 nearest S (at first 2.48 Å away) move about 0.15 Å inwards.", "At a charge of −1 at least one starting structure didn't settle, or rearranged the whole cell, and is left out. At a charge of −1 or above, the vacancy's holes can bond the anions around it in many ways. So further starting structures brought those anions together, or moved one towards the empty site. The most promising new structures, if any, were also relaxed in r²SCAN, and count where it finds them clearly lower. A still lower one isn't ruled out.", "These numbers aren't settled, and are only for information. With the Fermi level at the valence-band top, the formation energy came out at 2.02 eV at a charge of 0. Counted from the valence-band top, the runs put the level (+1/0) at 0.92 eV and the level (0/−1) at 0.94 eV.", "With the Fermi level at the valence-band top, the formation energy is 2.13 eV at a charge of +3. By these runs that charge is never stable, and in a larger cell the defect may not keep it.", "With the Fermi level less than 0.38 eV below the conduction-band bottom its energy is below zero, so it would form until it had pushed the Fermi level back.", "The energy at a charge of 0 and the levels beside it aren't settled, since they turn on whether one of its orbitals shifts with a band edge from r²SCAN to HSE06. At a charge of +2, where it isn't stable, the last carriers may be the band's own, which only so small a cell holds near the defect. The size correction reaches 2.7 eV, so the energy at a charge of −3 is less sure. Only the nearest neighbours are listed, so longer bonds may be left out."], "on_the_method": {"known_error": "This sort of defect wasn't checked systematically, but donors' levels deeper than 0.1 eV were 0.4 eV from measured ones on average, and anion vacancies' 0.6 eV; formation energies were 0.5 eV off for Schottky and Frenkel pairs, nearly all in halides, and a like calculation of neutral oxygen vacancies was 0.8 eV off."}}, "run_times": {"this_property": ["Our DFT code, r²SCAN single point (8 atoms, 4×4×4 k-mesh): 4 s on 4 vCPUs (AMD EPYC 9R45).", "Our DFT code, HSE06 single point with band energies (8 atoms, 5×5×5 k-mesh, bands at 2 k-points): 61 s on 16 vCPUs (AMD EPYC).", "Our DFT code, r²SCAN single point with band energies (8 atoms, 5×5×5 k-mesh, bands at 4 k-points): 8 s on 4 vCPUs (AMD EPYC).", "Our DFT code, r²SCAN DFPT Γ-point phonons, permittivity and Born charges with their ground state (8 atoms, 5×5×5 k-mesh, further k-points of its own for the field's response): 37 s on 16 vCPUs (AMD EPYC).", "pydefect, finite-size charge corrections, 50 runs: 1 to 4 s each on 4 vCPUs, summing to 2.1 min.", "Its runs, timed or not, include those on the perfect crystal, and any on an element, but not those behind its hull of competing phases."]}}